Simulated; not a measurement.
{"formula": "LaFePdSi2", "space_group": "I-4m2", "property": "plasma frequency and Fermi velocity", "method": {"name": "r²SCAN", "program": "The DFT code and BoltzTraP2 26.3.1", "known_error": "In our tests on 28 metals, its plasma frequencies missed the measured ones by 13% in the median and were mostly too high, most of all in the magnets Fe and FeSn, at 1.7 and 2.6 times the measured."}, "notes": ["BoltzTraP2 interpolated the bands from 511 irreducible k-points. The sums over the Fermi surface are at 300 K, without spin–orbit coupling. The plasma frequency is Drude's, unscreened. All electrons are taken to have one mean free path λ, which isn't calculated. Correlations that make electrons heavier are left out.", "These are the figures of the magnetic order that is given, and can change much with that order.", "The remaining notes are on the crystal's structure and ground state.", "r²SCAN puts the magnetic metals Cr, Fe and Co too low in energy beside many of their compounds, so one that has been made can seem unstable, most of all where that element is among its competing phases.", "r²SCAN can give a metal moments that are too large, or that the real one lacks, and can choose the wrong order."], "caution": "The crystal's structure or ground state is in some doubt; see the notes after the results.", "values": {"plasma_frequency_eV": 2.08, "rms_fermi_velocity_1e5_m_per_s": 2.67, "resistivity_times_mean_free_path_1e-16_ohm_m2": 32.1, "lowest_plasma_frequency_eV": 2.05, "highest_plasma_frequency_eV": 2.09, "resistivity_times_mean_free_path_along_best_axis_1e-16_ohm_m2": 31.6, "resistivity_times_mean_free_path_along_worst_axis_1e-16_ohm_m2": 33.2}, "structure": {"cell": {"a": 4.214, "c": 10.034}, "sites": [["La", "2a", 0, 0, 0], ["Fe", "2c", 0, 0.5, 0.25], ["Pd", "2d", 0, 0.5, 0.75], ["Si", "4e", 0, 0, 0.3753]], "relaxed_in": "r²SCAN", "starting_structure": "a calculated one from the Open Quantum Materials Database"}, "ground_state": {"method": "r²SCAN", "program": "dft", "energy_above_hull_meV_per_atom": 49, "magnetic_order": "antiferromagnetic"}, "notes_on_the_results": {"notes": ["The plasma frequency is 2.09 eV in the ab plane and 2.05 along c, with a root mean square of 2.08. On their own k-mesh, these sums have 0.41 states per eV and atom at the Fermi level.", "The resistivity times λ is 31.6 × 10⁻¹⁶ Ω m² in the ab plane and 33.2 along c, with a harmonic mean of 32.1.", "The remaining notes are on the crystal's structure and ground state.", "In its magnetic order, a distortion strains the crystal by up to 0.4%, which is averaged out in the structure that is given."]}, "run_times": {"this_property": ["r²SCAN single point with band energies, 5 runs (10 atoms, 576 k-points, spin-polarised): from 25 s (bands at 80 k-points) to 55 s (bands at 320 k-points) on 16 vCPUs (AMD EPYC), summing to 3.7 min.", "BoltzTraP2, band interpolation and Boltzmann transport, 3 runs (10 atoms, 12 bands): from 4 s (80 irreducible k-points) to 6 s (511 irreducible k-points) on 4 vCPUs (AMD EPYC), summing to 14 s.", "Together these used 60 vCPU-minutes."]}}